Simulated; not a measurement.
{"material": "amorphous Zr₀.₇Ta₀.₃O₂.₁₅ on GaN", "family": "amorphous insulators on GaN and silicon carbide", "design": {"channel": "GaN", "host": "Zr", "guest": "Ta", "share": 0.3, "nitrogen": 0}, "what": "one periodic stack of amorphous Zr₀.₇Ta₀.₃O₂.₁₅ and GaN(0001), with two interfaces", "formula": "Ga120Ta10Zr23H18N120O80", "method": "Quenched from the melt with the learned potential PET-MAD, and partly relaxed in r²SCAN with the channel's inner planes held. The barriers use this stack's line-up, HSE06 edges for the channel, and dielectric-dependent PBE0 edges for the vibrating glass. The channel is two mirrored halves, whose backs are capped with hydrogen and face each other across a gap.", "check_against_measurements": {"summary": "Barriers for holes were compared with 18 photoemission values from three groups, mostly of simple oxides on GaN. A change of insulator within one group's values was 0.63 eV off, against 1.03 eV for predicting no change, but among the metal oxides alone it was hardly better than predicting no change. Barriers for electrons failed the same check (1.6 eV off, no better than no change), and oxynitrides, the interface's own dipole and the other properties are unchecked.", "properties": {"barrier for holes": {"bar": "missed, with an error in a change of 0.63 eV, where 0.5 was allowed and predicting no change gives 1.03", "least_change_taken_as_resolved": "0.65 eV"}}, "failed": {"barrier for electrons": "an error in a change of 1.63 eV, against a bar of 0.50 and 1.60 for predicting no change"}}, "known_limit": "Against 12 measured cases on GaN and SiC, ten of this method's conduction edges were within about 0.8 eV, as often high as low. MgO's was about 3 eV too low, and that of an oxide of Al and Ti 1.5 eV too high. So a change in the barrier for electrons between insulators was no better than predicting none.", "caveats": ["By our own rule, a cell is partly crystallised if its cations' strongest Bragg peak is over half a perfect crystal's. Glassy ones have 0.15 to 0.4 of it, and some lie between.", "The hybrid's gaps of these glasses can miss those of real films by about 2 eV either way. Silica's is 9.9 eV against a measured 8.9 (Afanas'ev and Stesmans, 2000), and MgO's barriers on GaN are 2.3 eV for holes and 0.1 for electrons, against a measured 1.2 and 2.8 (Supardan and colleagues, 2019)."], "against_photoemission": "This very pair wasn't compared. In the check's ZrO₂ on GaN, the insulator's conduction edge over the channel's valence edge is 0.32 eV below one group's measured value, and the barrier for holes is 0.75 eV above one group's measured value. This design may miss by another amount.", "quench_ps": 13.8, "partly_crystallised": false, "strongest_bragg_peak_of_the_cations": 0.309, "barriers_ev": {"electrons": 1.338, "holes": 1.127}, "r2scan_gap_at_one_k_point_ev": 2.343, "largest_force_left_ev_angstrom": 0.288, "structure_from_learned_potential": {"lattice_angstrom": [[9.567, 5.524, 0.0], [-9.567, 5.524, 0.0], [0.0, 0.0, 44.868]], "sites_fractional": [["Ga", 0.001, 0.5024, 0.6254], ["Ga", 0.1675, 0.8375, 0.625], ["Ga", 0.998, 0.0028, 0.6261], ["Ga", 0.1647, 0.337, 0.6267], ["Ga", 0.334, 0.6706, 0.6268], ["Ga", 0.3327, 0.1691, 0.6246], ["Ga", 0.497, 0.5012, 0.625], ["Ga", 0.6655, 0.8364, 0.625], ["Ga", 0.4986, 0.0037, 0.6261], ["Ga", 0.6656, 0.3354, 0.6245], ["Ga", 0.8356, 0.6689, 0.6238], ["Ga", 0.8328, 0.1754, 0.6247], ["N", 0.1683, 0.6703, 0.6114], ["N", 0.3333, 0.0022, 0.6106], ["N", 0.1647, 0.1705, 0.612], ["N", 0.3313, 0.503, 0.6118], ["N", 0.4986, 0.8362, 0.6115], ["N", 0.4988, 0.3369, 0.6108], ["N", 0.6656, 0.6686, 0.611], ["N", 0.8315, 0.0051, 0.6119], ["N", 0.6625, 0.1678, 0.6107], ["N", 0.8343, 0.5006, 0.611], ["N", 0.0014, 0.8381, 0.6111], ["N", 0.0032, 0.3384, 0.6102], ["Ga", 0.1672, 0.667, 0.5678], ["Ga", 0.3337, 0.0, 0.5674], ["Ga", 0.1663, 0.1675, 0.568], ["Ga", 0.3326, 0.5004, 0.568], ["Ga", 0.4994, 0.8336, 0.5679], ["Ga", 0.4998, 0.3339, 0.5674], ["Ga", 0.6662, 0.6668, 0.5675], ["Ga", 0.8331, 0.0007, 0.5679], ["Ga", 0.6658, 0.1663, 0.5674], ["Ga", 0.8337, 0.4997, 0.5674], ["Ga", 0.0008, 0.8344, 0.5675], ["Ga", 0.001, 0.3343, 0.5673], ["N", 0.0, 0.5, 0.5532], ["N", 0.1667, 0.8333, 0.5532], ["N", 0.0, 0.0, 0.5532], ["N", 0.1667, 0.3333, 0.5532], ["N", 0.3333, 0.6667, 0.5532], ["N", 0.3333, 0.1667, 0.5532], ["N", 0.5, 0.5, 0.5532], ["N", 0.6667, 0.8333, 0.5532], ["N", 0.5, 0.0, 0.5532], ["N", 0.6667, 0.3333, 0.5532], ["N", 0.8333, 0.6667, 0.5532], ["N", 0.8333, 0.1667, 0.5532], ["Ga", 0.0, 0.5, 0.5096], ["Ga", 0.1667, 0.8333, 0.5096], ["Ga", 0.0, 0.0, 0.5096], ["Ga", 0.1667, 0.3333, 0.5096], ["Ga", 0.3333, 0.6667, 0.5096], ["Ga", 0.3333, 0.1667, 0.5096], ["Ga", 0.5, 0.5, 0.5096], ["Ga", 0.6667, 0.8333, 0.5096], ["Ga", 0.5, 0.0, 0.5096], ["Ga", 0.6667, 0.3333, 0.5096], ["Ga", 0.8333, 0.6667, 0.5096], ["Ga", 0.8333, 0.1667, 0.5096], ["N", 0.1667, 0.6667, 0.4953], ["N", 0.3333, 1.0, 0.4953], ["N", 0.1667, 0.1667, 0.4953], ["N", 0.3333, 0.5, 0.4953], ["N", 0.5, 0.8333, 0.4953], ["N", 0.5, 0.3333, 0.4953], ["N", 0.6667, 0.6667, 0.4953], ["N", 0.8333, 1.0, 0.4953], ["N", 0.6667, 0.1667, 0.4953], ["N", 0.8333, 0.5, 0.4953], ["N", 0.0, 0.8333, 0.4953], ["N", 1.0, 0.3333, 0.4953], ["Ga", 0.1667, 0.6667, 0.4517], ["Ga", 0.3333, 1.0, 0.4517], ["Ga", 0.1667, 0.1667, 0.4517], ["Ga", 0.3333, 0.5, 0.4517], ["Ga", 0.5, 0.8333, 0.4517], ["Ga", 0.5, 0.3333, 0.4517], ["Ga", 0.6667, 0.6667, 0.4517], ["Ga", 0.8333, 1.0, 0.4517], ["Ga", 0.6667, 0.1667, 0.4517], ["Ga", 0.8333, 0.5, 0.4517], ["Ga", 0.0, 0.8333, 0.4517], ["Ga", 1.0, 0.3333, 0.4517], ["N", 0.0, 0.5, 0.4374], ["N", 0.1667, 0.8333, 0.4374], ["N", 0.0, 0.0, 0.4374], ["N", 0.1667, 0.3333, 0.4374], ["N", 0.3333, 0.6667, 0.4374], ["N", 0.3333, 0.1667, 0.4374], ["N", 0.5, 0.5, 0.4374], ["N", 0.6667, 0.8333, 0.4374], ["N", 0.5, 0.0, 0.4374], ["N", 0.6667, 0.3333, 0.4374], ["N", 0.8333, 0.6667, 0.4374], ["N", 0.8333, 0.1667, 0.4374], ["Ga", 0.0, 0.5, 0.3938], ["Ga", 0.1667, 0.8333, 0.3938], ["Ga", 0.0, 0.0, 0.3938], ["Ga", 0.1667, 0.3333, 0.3938], ["Ga", 0.3333, 0.6667, 0.3938], ["Ga", 0.3333, 0.1667, 0.3938], ["Ga", 0.5, 0.5, 0.3938], ["Ga", 0.6667, 0.8333, 0.3938], ["Ga", 0.5, 0.0, 0.3938], ["Ga", 0.6667, 0.3333, 0.3938], ["Ga", 0.8333, 0.6667, 0.3938], ["Ga", 0.8333, 0.1667, 0.3938], ["N", 0.1667, 0.6667, 0.3795], ["N", 0.3333, 1.0, 0.3795], ["N", 0.1667, 0.1667, 0.3795], ["N", 0.3333, 0.5, 0.3795], ["N", 0.5, 0.8333, 0.3795], ["N", 0.5, 0.3333, 0.3795], ["N", 0.6667, 0.6667, 0.3795], ["N", 0.8333, 1.0, 0.3795], ["N", 0.6667, 0.1667, 0.3795], ["N", 0.8333, 0.5, 0.3795], ["N", 0.0, 0.8333, 0.3795], ["N", 1.0, 0.3333, 0.3795], ["H", 0.3333, 1.0, 0.3568], ["H", 0.1667, 0.1667, 0.3568], ["H", 0.3333, 0.5, 0.3568], ["H", 0.5, 0.8333, 0.3568], ["H", 0.6667, 0.6667, 0.3568], ["H", 0.6667, 0.1667, 0.3568], ["H", 0.8333, 0.5, 0.3568], ["H", 0.0, 0.8333, 0.3568], ["H", 1.0, 0.3333, 0.3568], ["Ga", 0.0043, 0.5034, 0.0011], ["Ga", 0.1703, 0.8333, 0.9998], ["Ga", 0.0041, 0.0011, 0.9995], ["Ga", 0.1714, 0.3369, 0.9987], ["Ga", 0.3403, 0.6671, 0.001], ["Ga", 0.342, 0.1691, 0.9991], ["Ga", 0.5058, 0.4973, 0.0012], ["Ga", 0.6715, 0.8324, 0.001], ["Ga", 0.5049, 0.9967, 0.999], ["Ga", 0.6744, 0.3366, 0.0014], ["Ga", 0.8377, 0.6683, 0.0], ["Ga", 0.8434, 0.1702, 0.9991], ["N", 0.1738, 0.6694, 0.0144], ["N", 0.3383, 0.0015, 0.0133], ["N", 0.1731, 0.1689, 0.0125], ["N", 0.3383, 0.4989, 0.0145], ["N", 0.5062, 0.8327, 0.0151], ["N", 0.5041, 0.3305, 0.015], ["N", 0.6703, 0.6645, 0.0147], ["N", 0.8384, 0.0015, 0.0143], ["N", 0.6726, 0.1665, 0.0128], ["N", 0.8375, 0.5031, 0.0152], ["N", 0.0045, 0.8354, 0.0144], ["N", 0.0074, 0.3387, 0.0145], ["Ga", 0.1677, 0.6672, 0.0578], ["Ga", 0.3341, 0.0002, 0.0573], ["Ga", 0.1676, 0.1672, 0.0571], ["Ga", 0.3336, 0.4996, 0.0578], ["Ga", 0.5009, 0.8333, 0.058], ["Ga", 0.5, 0.3325, 0.0582], ["Ga", 0.6673, 0.6662, 0.058], ["Ga", 0.8342, 0.0004, 0.0577], ["Ga", 0.6675, 0.1662, 0.0571], ["Ga", 0.8338, 0.5008, 0.0583], ["Ga", 0.0007, 0.8337, 0.0577], ["Ga", 0.0012, 0.3342, 0.0577], ["N", 0.0, 0.5, 0.0721], ["N", 0.1667, 0.8333, 0.0721], ["N", 0.0, 0.0, 0.0721], ["N", 0.1667, 0.3333, 0.0721], ["N", 0.3333, 0.6667, 0.0721], ["N", 0.3333, 0.1667, 0.0721], ["N", 0.5, 0.5, 0.0721], ["N", 0.6667, 0.8333, 0.0721], ["N", 0.5, 0.0, 0.0721], ["N", 0.6667, 0.3333, 0.0721], ["N", 0.8333, 0.6667, 0.0721], ["N", 0.8333, 0.1667, 0.0721], ["Ga", 0.0, 0.5, 0.1158], ["Ga", 0.1667, 0.8333, 0.1158], ["Ga", 0.0, 0.0, 0.1158], ["Ga", 0.1667, 0.3333, 0.1158], ["Ga", 0.3333, 0.6667, 0.1158], ["Ga", 0.3333, 0.1667, 0.1158], ["Ga", 0.5, 0.5, 0.1158], ["Ga", 0.6667, 0.8333, 0.1158], ["Ga", 0.5, 0.0, 0.1158], ["Ga", 0.6667, 0.3333, 0.1158], ["Ga", 0.8333, 0.6667, 0.1158], ["Ga", 0.8333, 0.1667, 0.1158], ["N", 0.1667, 0.6667, 0.13], ["N", 0.3333, 1.0, 0.13], ["N", 0.1667, 0.1667, 0.13], ["N", 0.3333, 0.5, 0.13], ["N", 0.5, 0.8333, 0.13], ["N", 0.5, 0.3333, 0.13], ["N", 0.6667, 0.6667, 0.13], ["N", 0.8333, 1.0, 0.13], ["N", 0.6667, 0.1667, 0.13], ["N", 0.8333, 0.5, 0.13], ["N", 0.0, 0.8333, 0.13], ["N", 1.0, 0.3333, 0.13], ["Ga", 0.1667, 0.6667, 0.1737], ["Ga", 0.3333, 1.0, 0.1737], ["Ga", 0.1667, 0.1667, 0.1737], ["Ga", 0.3333, 0.5, 0.1737], ["Ga", 0.5, 0.8333, 0.1737], ["Ga", 0.5, 0.3333, 0.1737], ["Ga", 0.6667, 0.6667, 0.1737], ["Ga", 0.8333, 1.0, 0.1737], ["Ga", 0.6667, 0.1667, 0.1737], ["Ga", 0.8333, 0.5, 0.1737], ["Ga", 0.0, 0.8333, 0.1737], ["Ga", 1.0, 0.3333, 0.1737], ["N", 0.0, 0.5, 0.1879], ["N", 0.1667, 0.8333, 0.1879], ["N", 0.0, 0.0, 0.1879], ["N", 0.1667, 0.3333, 0.1879], ["N", 0.3333, 0.6667, 0.1879], ["N", 0.3333, 0.1667, 0.1879], ["N", 0.5, 0.5, 0.1879], ["N", 0.6667, 0.8333, 0.1879], ["N", 0.5, 0.0, 0.1879], ["N", 0.6667, 0.3333, 0.1879], ["N", 0.8333, 0.6667, 0.1879], ["N", 0.8333, 0.1667, 0.1879], ["Ga", 0.0, 0.5, 0.2315], ["Ga", 0.1667, 0.8333, 0.2315], ["Ga", 0.0, 0.0, 0.2315], ["Ga", 0.1667, 0.3333, 0.2315], ["Ga", 0.3333, 0.6667, 0.2315], ["Ga", 0.3333, 0.1667, 0.2315], ["Ga", 0.5, 0.5, 0.2315], ["Ga", 0.6667, 0.8333, 0.2315], ["Ga", 0.5, 0.0, 0.2315], ["Ga", 0.6667, 0.3333, 0.2315], ["Ga", 0.8333, 0.6667, 0.2315], ["Ga", 0.8333, 0.1667, 0.2315], ["N", 0.1667, 0.6667, 0.2458], ["N", 0.3333, 1.0, 0.2458], ["N", 0.1667, 0.1667, 0.2458], ["N", 0.3333, 0.5, 0.2458], ["N", 0.5, 0.8333, 0.2458], ["N", 0.5, 0.3333, 0.2458], ["N", 0.6667, 0.6667, 0.2458], ["N", 0.8333, 1.0, 0.2458], ["N", 0.6667, 0.1667, 0.2458], ["N", 0.8333, 0.5, 0.2458], ["N", 0.0, 0.8333, 0.2458], ["N", 1.0, 0.3333, 0.2458], ["H", 0.3333, 1.0, 0.2685], ["H", 0.1667, 0.1667, 0.2685], ["H", 0.3333, 0.5, 0.2685], ["H", 0.5, 0.8333, 0.2685], ["H", 0.6667, 0.6667, 0.2685], ["H", 0.6667, 0.1667, 0.2685], ["H", 0.8333, 0.5, 0.2685], ["H", 0.0, 0.8333, 0.2685], ["H", 1.0, 0.3333, 0.2685], ["O", 0.5197, 0.6307, 0.7773], ["O", 0.9907, 0.5339, 0.9614], ["Ta", 0.6567, 0.7697, 0.7541], ["Zr", 0.3202, 0.0261, 0.695], ["O", 0.8214, 0.3624, 0.7189], ["Zr", 0.2739, 0.2695, 0.8689], ["O", 0.3863, 0.6574, 0.9044], ["O", 0.156, 0.1417, 0.9065], ["O", 0.4689, 0.2384, 0.8063], ["O", 0.3671, 0.1504, 0.8696], ["O", 0.7011, 0.9208, 0.7806], ["Zr", 0.5171, 0.8608, 0.6943], ["O", 0.8616, 0.6957, 0.9586], ["O", 0.8468, 0.2472, 0.6618], ["O", 0.1191, 0.5527, 0.7908], ["O", 0.6041, 0.2353, 0.9044], ["O", 0.1619, 0.3581, 0.6689], ["O", 0.6502, 0.3455, 0.6653], ["O", 0.1633, 0.8322, 0.9584], ["Zr", 0.4141, 0.5796, 0.8173], ["O", 0.1722, 0.5321, 0.7134], ["O", 0.9728, 0.3508, 0.9037], ["O", 0.4181, 0.7679, 0.8067], ["O", 0.2312, 0.3936, 0.9015], ["O", 0.9934, 0.3285, 0.7473], ["Ta", 0.9689, 0.9942, 0.708], ["O", 0.7271, 0.0007, 0.8377], ["Zr", 0.5739, 0.9734, 0.8074], ["Zr", 0.1518, 0.2668, 0.7649], ["Zr", 0.8302, 0.3807, 0.8775], ["O", 0.853, 0.5409, 0.9048], ["O", 0.003, 0.8332, 0.9142], ["O", 0.544, 0.9396, 0.8938], ["Ta", 0.9234, 0.772, 0.8028], ["O", 0.035, 0.7083, 0.7819], ["O", 0.908, 0.1335, 0.7063], ["O", 0.0187, 0.5232, 0.8581], ["O", 0.031, 0.5315, 0.6666], ["Zr", 0.677, 0.3038, 0.8119], ["Zr", 0.3832, 0.8218, 0.9285], ["O", 0.1318, 0.885, 0.8202], ["O", 0.8426, 0.0053, 0.9152], ["O", 0.5005, 0.4262, 0.905], ["Zr", 0.2233, 0.7642, 0.8115], ["O", 0.6452, 0.8195, 0.6666], ["Ta", 0.5353, 0.3099, 0.9328], ["Ta", 0.1577, 0.6843, 0.6936], ["O", 0.8258, 0.6683, 0.6642], ["O", 0.3389, 0.6777, 0.6697], ["Zr", 0.956, 0.0793, 0.8335], ["O", 0.1802, 0.8365, 0.6668], ["Zr", 0.3719, 0.5069, 0.9349], ["Zr", 0.0181, 0.2168, 0.9272], ["O", 0.9758, 0.0674, 0.7509], ["O", 0.9513, 0.9507, 0.8031], ["Zr", 0.3274, 0.4941, 0.6969], ["Zr", 0.9752, 0.5188, 0.7571], ["Ta", 0.9913, 0.6557, 0.9332], ["O", 0.363, 0.9582, 0.7941], ["Zr", 0.9809, 0.3371, 0.6932], ["O", 0.1906, 0.3494, 0.957], ["Ta", 0.444, 0.0303, 0.8735], ["O", 0.701, 0.8195, 0.961], ["O", 0.489, 0.953, 0.9598], ["O", 0.5169, 0.6766, 0.7176], ["O", 0.4948, 0.9969, 0.6679], ["O", 0.6443, 0.4994, 0.717], ["O", 0.7111, 0.7236, 0.9015], ["O", 0.3284, 0.8393, 0.7129], ["O", 0.6812, 0.149, 0.7822], ["O", 0.8398, 0.3018, 0.8359], ["O", 0.4943, 0.1748, 0.7182], ["Ta", 0.649, 0.3412, 0.7055], ["O", 0.4999, 0.4687, 0.9603], ["O", 0.2283, 0.1315, 0.7718], ["O", 0.015, 0.9999, 0.9575], ["O", 0.6742, 0.3608, 0.9604], ["O", 0.4393, 0.4444, 0.8477], ["O", 0.0255, 0.6574, 0.7221], ["O", 0.0855, 0.2802, 0.8543], ["O", 0.9688, 0.2132, 0.7969], ["O", 0.1847, 0.143, 0.8322], ["O", 0.685, 0.4103, 0.8526], ["O", 0.1604, 0.6759, 0.913], ["O", 0.5867, 0.7063, 0.8488], ["O", 0.2457, 0.4026, 0.7989], ["Zr", 0.1751, 0.5344, 0.8857], ["Zr", 0.6941, 0.8847, 0.8749], ["O", 0.3237, 0.8703, 0.8528], ["O", 0.8056, 0.8183, 0.7176], ["O", 0.8914, 0.9437, 0.8653], ["O", 0.568, 0.1092, 0.8397], ["O", 0.9797, 0.9952, 0.6668], ["Zr", 0.0549, 0.3995, 0.8226], ["Ta", 0.2863, 0.0844, 0.8052], ["Ta", 0.8353, 0.8452, 0.9329], ["O", 0.142, 0.0045, 0.7141], ["O", 0.79, 0.7278, 0.7712], ["O", 0.3274, 0.9645, 0.911], ["O", 0.3311, 0.1507, 0.6647], ["O", 0.4852, 0.512, 0.667], ["O", 0.6529, 0.9476, 0.729], ["Zr", 0.6757, 0.658, 0.6869], ["O", 0.2693, 0.3577, 0.7295], ["O", 0.3533, 0.6559, 0.9599], ["O", 0.8122, 0.6704, 0.8348], ["Zr", 0.1813, 0.0015, 0.93], ["Zr", 0.824, 0.1216, 0.7534], ["Zr", 0.6422, 0.5648, 0.866], ["O", 0.9004, 0.1927, 0.9606], ["O", 0.3678, 0.1729, 0.9545], ["O", 0.8045, 0.4407, 0.7815], ["O", 0.2521, 0.5702, 0.8429]]}, "structure_after_r2scan": {"lattice_angstrom": [[9.567, 5.524, 0.0], [-9.567, 5.524, 0.0], [0.0, 0.0, 44.868]], "sites_fractional": [["Ga", 0.001, 0.5042, 0.6258], ["Ga", 0.1663, 0.8372, 0.6253], ["Ga", 0.996, 0.0, 0.6261], ["Ga", 0.1642, 0.3381, 0.6267], ["Ga", 0.3324, 0.6705, 0.6275], ["Ga", 0.331, 0.1692, 0.6246], ["Ga", 0.4952, 0.5016, 0.6254], ["Ga", 0.664, 0.8385, 0.6246], ["Ga", 0.4963, 0.0041, 0.6257], ["Ga", 0.6645, 0.3364, 0.6251], ["Ga", 0.8342, 0.6682, 0.624], ["Ga", 0.8317, 0.1767, 0.6253], ["N", 0.168, 0.6711, 0.6115], ["N", 0.331, 0.0024, 0.6105], ["N", 0.1621, 0.1697, 0.6123], ["N", 0.3305, 0.5038, 0.6118], ["N", 0.4964, 0.8364, 0.6115], ["N", 0.4977, 0.3375, 0.6109], ["N", 0.6643, 0.6697, 0.6113], ["N", 0.8315, 0.0065, 0.612], ["N", 0.6615, 0.1691, 0.6109], ["N", 0.8335, 0.5005, 0.6111], ["N", 0.0001, 0.8363, 0.6109], ["N", 0.0021, 0.3394, 0.6106], ["Ga", 0.1673, 0.6672, 0.568], ["Ga", 0.3332, 1.0, 0.5675], ["Ga", 0.1658, 0.1674, 0.5682], ["Ga", 0.3326, 0.5006, 0.5681], ["Ga", 0.4988, 0.8334, 0.5679], ["Ga", 0.4998, 0.334, 0.5675], ["Ga", 0.666, 0.6668, 0.5676], ["Ga", 0.8333, 0.0012, 0.568], ["Ga", 0.6657, 0.1667, 0.5676], ["Ga", 0.8338, 0.4997, 0.5676], ["Ga", 0.0006, 0.834, 0.5675], ["Ga", 0.0009, 0.3345, 0.5676], ["N", 0.0, 0.5, 0.5532], ["N", 0.1667, 0.8333, 0.5532], ["N", 0.0, 0.0, 0.5532], ["N", 0.1667, 0.3333, 0.5532], ["N", 0.3333, 0.6667, 0.5532], ["N", 0.3333, 0.1667, 0.5532], ["N", 0.5, 0.5, 0.5532], ["N", 0.6667, 0.8333, 0.5532], ["N", 0.5, 0.0, 0.5532], ["N", 0.6667, 0.3333, 0.5532], ["N", 0.8333, 0.6667, 0.5532], ["N", 0.8333, 0.1667, 0.5532], ["Ga", 0.0, 0.5, 0.5096], ["Ga", 0.1667, 0.8333, 0.5096], ["Ga", 0.0, 0.0, 0.5096], ["Ga", 0.1667, 0.3333, 0.5096], ["Ga", 0.3333, 0.6667, 0.5096], ["Ga", 0.3333, 0.1667, 0.5096], ["Ga", 0.5, 0.5, 0.5096], ["Ga", 0.6667, 0.8333, 0.5096], ["Ga", 0.5, 0.0, 0.5096], ["Ga", 0.6667, 0.3333, 0.5096], ["Ga", 0.8333, 0.6667, 0.5096], ["Ga", 0.8333, 0.1667, 0.5096], ["N", 0.1667, 0.6667, 0.4953], ["N", 0.3333, 1.0, 0.4953], ["N", 0.1667, 0.1667, 0.4953], ["N", 0.3333, 0.5, 0.4953], ["N", 0.5, 0.8333, 0.4953], ["N", 0.5, 0.3333, 0.4953], ["N", 0.6667, 0.6667, 0.4953], ["N", 0.8333, 1.0, 0.4953], ["N", 0.6667, 0.1667, 0.4953], ["N", 0.8333, 0.5, 0.4953], ["N", 0.0, 0.8333, 0.4953], ["N", 1.0, 0.3333, 0.4953], ["Ga", 0.1667, 0.6667, 0.4517], ["Ga", 0.3333, 1.0, 0.4517], ["Ga", 0.1667, 0.1667, 0.4517], ["Ga", 0.3333, 0.5, 0.4517], ["Ga", 0.5, 0.8333, 0.4517], ["Ga", 0.5, 0.3333, 0.4517], ["Ga", 0.6667, 0.6667, 0.4517], ["Ga", 0.8333, 1.0, 0.4517], ["Ga", 0.6667, 0.1667, 0.4517], ["Ga", 0.8333, 0.5, 0.4517], ["Ga", 0.0, 0.8333, 0.4517], ["Ga", 1.0, 0.3333, 0.4517], ["N", 0.0, 0.5, 0.4374], ["N", 0.1667, 0.8333, 0.4374], ["N", 0.0, 0.0, 0.4374], ["N", 0.1667, 0.3333, 0.4374], ["N", 0.3333, 0.6667, 0.4374], ["N", 0.3333, 0.1667, 0.4374], ["N", 0.5, 0.5, 0.4374], ["N", 0.6667, 0.8333, 0.4374], ["N", 0.5, 0.0, 0.4374], ["N", 0.6667, 0.3333, 0.4374], ["N", 0.8333, 0.6667, 0.4374], ["N", 0.8333, 0.1667, 0.4374], ["Ga", 0.0, 0.5, 0.3938], ["Ga", 0.1667, 0.8333, 0.3938], ["Ga", 0.0, 0.0, 0.3938], ["Ga", 0.1667, 0.3333, 0.3938], ["Ga", 0.3333, 0.6667, 0.3938], ["Ga", 0.3333, 0.1667, 0.3938], ["Ga", 0.5, 0.5, 0.3938], ["Ga", 0.6667, 0.8333, 0.3938], ["Ga", 0.5, 0.0, 0.3938], ["Ga", 0.6667, 0.3333, 0.3938], ["Ga", 0.8333, 0.6667, 0.3938], ["Ga", 0.8333, 0.1667, 0.3938], ["N", 0.1667, 0.6667, 0.3795], ["N", 0.3333, 1.0, 0.3795], ["N", 0.1667, 0.1667, 0.3795], ["N", 0.3333, 0.5, 0.3795], ["N", 0.5, 0.8333, 0.3795], ["N", 0.5, 0.3333, 0.3795], ["N", 0.6667, 0.6667, 0.3795], ["N", 0.8333, 1.0, 0.3795], ["N", 0.6667, 0.1667, 0.3795], ["N", 0.8333, 0.5, 0.3795], ["N", 0.0, 0.8333, 0.3795], ["N", 1.0, 0.3333, 0.3795], ["H", 0.3333, 1.0, 0.3568], ["H", 0.1667, 0.1667, 0.3568], ["H", 0.3333, 0.5, 0.3568], ["H", 0.5, 0.8333, 0.3568], ["H", 0.6667, 0.6667, 0.3568], ["H", 0.6667, 0.1667, 0.3568], ["H", 0.8333, 0.5, 0.3568], ["H", 0.0, 0.8333, 0.3568], ["H", 1.0, 0.3333, 0.3568], ["Ga", 0.0001, 0.4988, 0.0007], ["Ga", 0.1668, 0.8281, 0.9993], ["Ga", 0.0002, 0.9964, 0.9996], ["Ga", 0.1676, 0.3323, 0.9987], ["Ga", 0.3363, 0.6626, 0.0007], ["Ga", 0.3367, 0.1638, 0.9996], ["Ga", 0.5016, 0.4929, 0.001], ["Ga", 0.6682, 0.8284, 0.0011], ["Ga", 0.4999, 0.9916, 0.9984], ["Ga", 0.6699, 0.3314, 0.0006], ["Ga", 0.8338, 0.664, 0.0002], ["Ga", 0.8392, 0.1662, 0.9989], ["N", 0.1697, 0.6647, 0.0142], ["N", 0.3342, 0.9965, 0.0132], ["N", 0.1689, 0.1648, 0.0127], ["N", 0.3348, 0.495, 0.0144], ["N", 0.5026, 0.8288, 0.0147], ["N", 0.5009, 0.3264, 0.0148], ["N", 0.6668, 0.6603, 0.0147], ["N", 0.8355, 0.9981, 0.0141], ["N", 0.6683, 0.1617, 0.0125], ["N", 0.833, 0.4982, 0.0149], ["N", 0.0017, 0.831, 0.0142], ["N", 0.0037, 0.3344, 0.0142], ["Ga", 0.1672, 0.6667, 0.0577], ["Ga", 0.3335, 0.9995, 0.0572], ["Ga", 0.1671, 0.1667, 0.0572], ["Ga", 0.3332, 0.4992, 0.0577], ["Ga", 0.5004, 0.8329, 0.0579], ["Ga", 0.5, 0.3323, 0.0581], ["Ga", 0.6668, 0.6657, 0.058], ["Ga", 0.8338, 0.0001, 0.0576], ["Ga", 0.6669, 0.1655, 0.057], ["Ga", 0.8332, 0.5001, 0.0581], ["Ga", 0.0004, 0.8332, 0.0576], ["Ga", 0.0008, 0.3337, 0.0576], ["N", 0.0, 0.5, 0.0721], ["N", 0.1667, 0.8333, 0.0721], ["N", 0.0, 0.0, 0.0721], ["N", 0.1667, 0.3333, 0.0721], ["N", 0.3333, 0.6667, 0.0721], ["N", 0.3333, 0.1667, 0.0721], ["N", 0.5, 0.5, 0.0721], ["N", 0.6667, 0.8333, 0.0721], ["N", 0.5, 0.0, 0.0721], ["N", 0.6667, 0.3333, 0.0721], ["N", 0.8333, 0.6667, 0.0721], ["N", 0.8333, 0.1667, 0.0721], ["Ga", 0.0, 0.5, 0.1158], ["Ga", 0.1667, 0.8333, 0.1158], ["Ga", 0.0, 0.0, 0.1158], ["Ga", 0.1667, 0.3333, 0.1158], ["Ga", 0.3333, 0.6667, 0.1158], ["Ga", 0.3333, 0.1667, 0.1158], ["Ga", 0.5, 0.5, 0.1158], ["Ga", 0.6667, 0.8333, 0.1158], ["Ga", 0.5, 0.0, 0.1158], ["Ga", 0.6667, 0.3333, 0.1158], ["Ga", 0.8333, 0.6667, 0.1158], ["Ga", 0.8333, 0.1667, 0.1158], ["N", 0.1667, 0.6667, 0.13], ["N", 0.3333, 1.0, 0.13], ["N", 0.1667, 0.1667, 0.13], ["N", 0.3333, 0.5, 0.13], ["N", 0.5, 0.8333, 0.13], ["N", 0.5, 0.3333, 0.13], ["N", 0.6667, 0.6667, 0.13], ["N", 0.8333, 1.0, 0.13], ["N", 0.6667, 0.1667, 0.13], ["N", 0.8333, 0.5, 0.13], ["N", 0.0, 0.8333, 0.13], ["N", 1.0, 0.3333, 0.13], ["Ga", 0.1667, 0.6667, 0.1737], ["Ga", 0.3333, 1.0, 0.1737], ["Ga", 0.1667, 0.1667, 0.1737], ["Ga", 0.3333, 0.5, 0.1737], ["Ga", 0.5, 0.8333, 0.1737], ["Ga", 0.5, 0.3333, 0.1737], ["Ga", 0.6667, 0.6667, 0.1737], ["Ga", 0.8333, 1.0, 0.1737], ["Ga", 0.6667, 0.1667, 0.1737], ["Ga", 0.8333, 0.5, 0.1737], ["Ga", 0.0, 0.8333, 0.1737], ["Ga", 1.0, 0.3333, 0.1737], ["N", 0.0, 0.5, 0.1879], ["N", 0.1667, 0.8333, 0.1879], ["N", 0.0, 0.0, 0.1879], ["N", 0.1667, 0.3333, 0.1879], ["N", 0.3333, 0.6667, 0.1879], ["N", 0.3333, 0.1667, 0.1879], ["N", 0.5, 0.5, 0.1879], ["N", 0.6667, 0.8333, 0.1879], ["N", 0.5, 0.0, 0.1879], ["N", 0.6667, 0.3333, 0.1879], ["N", 0.8333, 0.6667, 0.1879], ["N", 0.8333, 0.1667, 0.1879], ["Ga", 0.0, 0.5, 0.2315], ["Ga", 0.1667, 0.8333, 0.2315], ["Ga", 0.0, 0.0, 0.2315], ["Ga", 0.1667, 0.3333, 0.2315], ["Ga", 0.3333, 0.6667, 0.2315], ["Ga", 0.3333, 0.1667, 0.2315], ["Ga", 0.5, 0.5, 0.2315], ["Ga", 0.6667, 0.8333, 0.2315], ["Ga", 0.5, 0.0, 0.2315], ["Ga", 0.6667, 0.3333, 0.2315], ["Ga", 0.8333, 0.6667, 0.2315], ["Ga", 0.8333, 0.1667, 0.2315], ["N", 0.1667, 0.6667, 0.2458], ["N", 0.3333, 1.0, 0.2458], ["N", 0.1667, 0.1667, 0.2458], ["N", 0.3333, 0.5, 0.2458], ["N", 0.5, 0.8333, 0.2458], ["N", 0.5, 0.3333, 0.2458], ["N", 0.6667, 0.6667, 0.2458], ["N", 0.8333, 1.0, 0.2458], ["N", 0.6667, 0.1667, 0.2458], ["N", 0.8333, 0.5, 0.2458], ["N", 0.0, 0.8333, 0.2458], ["N", 1.0, 0.3333, 0.2458], ["H", 0.3333, 1.0, 0.2685], ["H", 0.1667, 0.1667, 0.2685], ["H", 0.3333, 0.5, 0.2685], ["H", 0.5, 0.8333, 0.2685], ["H", 0.6667, 0.6667, 0.2685], ["H", 0.6667, 0.1667, 0.2685], ["H", 0.8333, 0.5, 0.2685], ["H", 0.0, 0.8333, 0.2685], ["H", 1.0, 0.3333, 0.2685], ["O", 0.5098, 0.5812, 0.7788], ["O", 0.9792, 0.5202, 0.9609], ["Ta", 0.6474, 0.7158, 0.7549], ["Zr", 0.3267, 0.0333, 0.695], ["O", 0.8232, 0.3855, 0.7169], ["Zr", 0.2475, 0.2456, 0.8669], ["O", 0.3697, 0.6459, 0.9041], ["O", 0.1526, 0.1284, 0.9052], ["O", 0.4642, 0.2231, 0.8047], ["O", 0.3382, 0.1142, 0.8581], ["O", 0.6643, 0.8768, 0.7723], ["Zr", 0.5204, 0.8738, 0.6948], ["O", 0.8511, 0.6846, 0.9587], ["O", 0.8402, 0.243, 0.6627], ["O", 0.1102, 0.5323, 0.7894], ["O", 0.5482, 0.1981, 0.904], ["O", 0.1642, 0.3649, 0.6685], ["O", 0.6455, 0.3534, 0.6655], ["O", 0.1585, 0.8181, 0.9576], ["Zr", 0.4001, 0.5542, 0.8169], ["O", 0.1684, 0.5299, 0.7142], ["O", 0.9628, 0.3414, 0.9025], ["O", 0.3999, 0.7374, 0.8037], ["O", 0.2196, 0.3811, 0.9009], ["O", 0.9703, 0.3153, 0.745], ["Ta", 0.972, 0.9868, 0.7074], ["O", 0.6988, 0.9627, 0.8339], ["Zr", 0.5519, 0.9434, 0.8043], ["Zr", 0.1454, 0.2422, 0.7646], ["Zr", 0.8316, 0.3789, 0.8749], ["O", 0.8331, 0.5241, 0.905], ["O", 0.9889, 0.8187, 0.9143], ["O", 0.5315, 0.9261, 0.8936], ["Ta", 0.9173, 0.7545, 0.8067], ["O", 0.0262, 0.689, 0.785], ["O", 0.9471, 0.1429, 0.7023], ["O", 0.01, 0.5179, 0.8556], ["O", 0.032, 0.5334, 0.6669], ["Zr", 0.6661, 0.28, 0.811], ["Zr", 0.3629, 0.8095, 0.9289], ["O", 0.1171, 0.865, 0.8233], ["O", 0.8378, 0.997, 0.9159], ["O", 0.4903, 0.4163, 0.9054], ["Zr", 0.2083, 0.7383, 0.8133], ["O", 0.6435, 0.8267, 0.6662], ["Ta", 0.5157, 0.2947, 0.9336], ["Ta", 0.1602, 0.6869, 0.6939], ["O", 0.8171, 0.659, 0.6643], ["O", 0.3351, 0.6779, 0.6701], ["Zr", 0.9329, 0.0616, 0.8317], ["O", 0.1786, 0.8362, 0.667], ["Zr", 0.3584, 0.4949, 0.9346], ["Zr", 0.0058, 0.2073, 0.9269], ["O", 0.9658, 0.0562, 0.7505], ["O", 0.9234, 0.9237, 0.8033], ["Zr", 0.3229, 0.4922, 0.6977], ["Zr", 0.9678, 0.5111, 0.7562], ["Ta", 0.975, 0.6391, 0.9326], ["O", 0.347, 0.9363, 0.7965], ["Zr", 0.9784, 0.3359, 0.6934], ["O", 0.1799, 0.3392, 0.9568], ["Ta", 0.4307, 0.011, 0.8722], ["O", 0.691, 0.8112, 0.9611], ["O", 0.4724, 0.9434, 0.9592], ["O", 0.5156, 0.6825, 0.7186], ["O", 0.486, 0.998, 0.6671], ["O", 0.6384, 0.5173, 0.7186], ["O", 0.6961, 0.7121, 0.902], ["O", 0.331, 0.8446, 0.713], ["O", 0.6703, 0.1242, 0.7821], ["O", 0.8299, 0.2785, 0.8361], ["O", 0.4962, 0.1901, 0.7177], ["Ta", 0.6483, 0.3595, 0.7057], ["O", 0.4862, 0.457, 0.9603], ["O", 0.2196, 0.1133, 0.7762], ["O", 0.0067, 0.9898, 0.9577], ["O", 0.6606, 0.3396, 0.9594], ["O", 0.4214, 0.4181, 0.8482], ["O", 0.0326, 0.6642, 0.7234], ["O", 0.0709, 0.2664, 0.8541], ["O", 0.9606, 0.2002, 0.7955], ["O", 0.151, 0.1202, 0.8311], ["O", 0.6712, 0.3878, 0.8524], ["O", 0.1405, 0.6599, 0.9115], ["O", 0.5694, 0.6798, 0.8495], ["O", 0.2319, 0.3811, 0.7994], ["Zr", 0.1675, 0.5238, 0.8845], ["Zr", 0.6725, 0.8622, 0.8739], ["O", 0.3128, 0.8403, 0.8539], ["O", 0.7987, 0.8157, 0.7187], ["O", 0.8717, 0.9356, 0.8655], ["O", 0.5525, 0.0821, 0.8384], ["O", 0.9713, 0.9657, 0.6663], ["Zr", 0.0447, 0.3828, 0.8208], ["Ta", 0.2816, 0.0691, 0.8104], ["Ta", 0.823, 0.8341, 0.9329], ["O", 0.148, 0.0082, 0.7148], ["O", 0.7894, 0.6937, 0.7727], ["O", 0.3063, 0.9488, 0.9087], ["O", 0.3265, 0.1528, 0.6646], ["O", 0.4826, 0.5164, 0.6673], ["O", 0.6653, 0.0122, 0.7212], ["Zr", 0.6747, 0.6702, 0.6854], ["O", 0.2613, 0.3496, 0.7299], ["O", 0.3405, 0.6457, 0.9596], ["O", 0.8002, 0.6524, 0.8379], ["Zr", 0.1671, 0.9862, 0.9302], ["Zr", 0.8145, 0.1122, 0.7519], ["Zr", 0.6237, 0.5398, 0.8672], ["O", 0.889, 0.1876, 0.9598], ["O", 0.3496, 0.1588, 0.9554], ["O", 0.7978, 0.4189, 0.7818], ["O", 0.239, 0.5544, 0.8418]]}, "definitions": "The barrier for holes is the channel's valence edge less the insulator's, and that for electrons is the insulator's conduction edge less the channel's. By our own rule, the glass's valence edge passes over one filled level for every 20 anions, which in oxides usually puts it 0.2 to 0.7 eV under the highest, and with nitrogen can put it further. Its conduction edge passes over up to as many empty levels that are spread over fewer than ten atoms.", "run_times": ["r²SCAN and HSE06 on the channel's crystal (4 atoms): 11 s on 16 vCPUs (Intel Xeon).", "melt, quench and vibrations of the glass with PET-MAD, 6 runs (104 atoms): 2,234 to 3,612 s each on 4 vCPUs (AMD EPYC).", "r²SCAN relaxation of the glass in the DFT code, 6 runs (104 atoms): 154 to 640 s each on 16 vCPUs (AMD EPYC, Intel Xeon).", "levels of the glass in the DFT code, once with HSE06 and twice with dielectric-dependent PBE0, 6 runs (104 atoms): 223 to 588 s each on 16 vCPUs (AMD EPYC, Intel Xeon).", "melt and quench of the insulator on the channel with PET-MAD, 10 runs (281 atoms): 701 to 3,771 s each on 16 vCPUs (AMD EPYC, Intel Xeon).", "r²SCAN relaxation of the stack in the DFT code, 10 runs (371 atoms): 381 to 808 s each on 16 vCPUs (Intel Xeon)."]}